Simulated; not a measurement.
{"formula": "Y2RuAl3", "space_group": "R-3m", "property": "plasma frequency and Fermi velocity", "method": {"name": "r²SCAN", "program": "The DFT code and BoltzTraP2 26.3.1", "known_error": "In our tests on 28 metals, its plasma frequencies missed the measured ones by 13% in the median and were mostly too high, most of all in the magnets Fe and FeSn, at 1.7 and 2.6 times the measured."}, "notes": ["BoltzTraP2 interpolated the bands from 1313 irreducible k-points. The sums over the Fermi surface are at 300 K, without spin–orbit coupling. The plasma frequency is Drude's, unscreened. All electrons are taken to have one mean free path λ, which isn't calculated. Correlations that make electrons heavier are left out."], "caution": "The crystal's structure or ground state is in some doubt; see the notes after the results.", "structure": {"cell": {"a": 5.471, "c": 13.276}, "sites": [["Y", "6c", 0, 0, 0.3733], ["Ru", "3a", 0, 0, 0], ["Al", "9d", 0.5, 0, 0.5]], "relaxed_in": "r²SCAN", "starting_structure": "a calculated one from the Alexandria database"}, "values": {"plasma_frequency_eV": 4.0, "rms_fermi_velocity_1e5_m_per_s": 4.26, "resistivity_times_mean_free_path_1e-16_ohm_m2": 13.8, "lowest_plasma_frequency_eV": 3.9, "highest_plasma_frequency_eV": 4.05, "resistivity_times_mean_free_path_along_best_axis_1e-16_ohm_m2": 13.7, "resistivity_times_mean_free_path_along_worst_axis_1e-16_ohm_m2": 14.0}, "ground_state": {"method": "r²SCAN", "program": "dft", "energy_above_hull_meV_per_atom": 59, "magnetic_order": "none"}, "notes_on_the_results": {"notes": ["The plasma frequency is 4.05 eV in the ab plane and 3.90 along c, with a root mean square of 4.00. On their own k-mesh, these sums have 0.64 states per eV and atom at the Fermi level.", "The resistivity times λ is 13.7 × 10⁻¹⁶ Ω m² in the ab plane and 14.0 along c, with a harmonic mean of 13.8.", "The remaining notes are on the crystal's structure and ground state.", "The crystal lies 59 meV per atom above another structure of this formula, one built by analogy with a form of Sc₂RuAl₃, in space group P6_3/mmc."]}, "run_times": {"this_property": ["r²SCAN single point with band energies, 2 runs (6 atoms, 7×7×7 k-mesh): 5 s (bands at 85 k-points) and 6 s (bands at 189 k-points) on 4 vCPUs (AMD EPYC).", "r²SCAN single point with band energies, 5 runs (6 atoms, 7×7×7 k-mesh): from 5 s (bands at 489 k-points) to 12 s (bands at 1,313 k-points) on 16 vCPUs, summing to 41 s.", "BoltzTraP2, band interpolation and Boltzmann transport, 4 runs (6 atoms, 5 bands): from 5 s (85 irreducible k-points) to 14 s (1,313 irreducible k-points) on 4 vCPUs (AMD EPYC), summing to 32 s.", "Together these used 14 vCPU-minutes."]}}